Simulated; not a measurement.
{"formula": "HfTi2Fe4As4", "space_group": "Pm", "property": "relaxed structure and formation energy", "method": {"name": "r²SCAN", "program": "dft", "known_error": "On magnetic metals in our tests, it missed measured formation enthalpies by 0.08 eV per atom and volumes by 2% on average. Its competing phases and elements may have used any of our builds. Put on one zero, their energies agreed within 0.13 meV per atom in nine of ten, but about one magnetic run in fifty ended in another state."}, "notes": ["A learned potential took the relaxation's first steps, and DFT finished it. No distortion of lower symmetry was looked for, except any that an order of spins or orbitals brings, so the crystal may be unstable against one.", "The values with spin–orbit coupling rest on a further run, with no atom moved and the spins started along c. All the others leave it out.", "The hull is built from a list of measured and predicted phases of these elements, in the same method. Most of those were relaxed by a learned potential and then loosely by DFT, which in a few left the potential's cell as it was.", "In our tests the cohesive energies of 22 transition metals missed by 0.4 eV per atom on average, and a compound carries its elements' errors in proportion.", "The states at the Fermi level are averaged over about 0.1 eV.", "A label such as Ti1 counts that element's sites, in the structure's order.", "Our list of phases has no other structure of this formula, so none was compared.", "r²SCAN puts the magnetic metals Cr, Fe and Co too low in energy beside many of their compounds, so one that has been made can seem unstable, most of all where that element is among its competing phases. In our tests, the formation energies of CoSb, Co₂P, Zr₂Co, HfCo₂, FeGe, FeSi and Cr₃Si lay about 0.1 to 0.2 eV per atom above measured ones, but those of Pt's alloys with Cr or Fe (CrPt₃, FePt, FePt₃ and Fe₃Pt) lay about as far below.", "r²SCAN can give a metal moments that are too large, or that the real one lacks, and can choose the wrong order."], "values": {"formation_energy_eV_per_atom": -0.572, "energy_above_hull_meV_per_atom": 49, "cohesive_energy_eV_per_atom": 4.74, "band_gap_eV": 0.0, "states_at_fermi_level_per_eV_per_atom": 0.4, "unenhanced_sommerfeld_coefficient_mJ_per_K2_per_mol_of_atoms": 0.94, "density_g_per_cm3": 7.71, "volume_Å3_per_atom": 15.6, "magnetic_order": "antiferromagnetic", "kind_of_order_is_decided_in_this_method": true, "net_moment_μB_per_formula_unit": 0.0, "formation_energy_with_spin_orbit_eV_per_atom": -0.572, "band_gap_with_spin_orbit_eV": 0.0, "states_at_fermi_level_with_spin_orbit_per_eV_per_atom": 0.4, "dimensions_of_bonding": 3, "is_polar": true, "nearest_neighbours_Å": {"Fe–As": 2.41, "Ti–As": 2.53, "Hf–As": 2.69}, "neighbours": {"Hf": "5 As (2 at 2.69, 1 at 2.71 and 2 at 2.76 Å), 6 Fe at 2.85 to 3.13 Å and 2 Ti at 3.23 Å", "Ti1": "5 As (2 at 2.64, 2 at 2.69 and 1 at 2.74 Å), 6 Fe at 2.82 to 3.16 Å, 2 Hf at 3.23 Å and 2 Ti at 3.30 and 3.43 Å", "Ti2": "5 As (1 at 2.53, 2 at 2.59 and 2 at 2.61 Å), 6 Fe at 2.88 to 3.27 Å and 2 Ti at 3.30 and 3.43 Å", "Fe1 and Fe2": "4 As at 2.41 to 2.54 Å, 2 Fe at 2.47 to 2.60 Å, 4 Ti at 2.82 to 3.00 Å and 1 Hf at 2.85 to 3.13 Å", "Fe3": "4 As (1 at 2.44, 2 at 2.45 and 1 at 2.58 Å), 2 Fe at 2.47 Å, 1 Ti at 2.88 Å and 2 Hf at 2.91 Å [FeAs₄ tetrahedron, angles 95 to 120°]", "Fe4": "4 As (1 at 2.42, 1 at 2.44 and 2 at 2.46 Å), 2 Fe at 2.60 Å, 2 Hf at 2.87 Å and 2 Ti at 2.88 and 3.16 Å", "As1": "4 Fe (2 at 2.45, 1 at 2.50 and 1 at 2.52 Å) and 4 Ti (2 at 2.59 and 2 at 2.69 Å)", "As2": "4 Fe (1 at 2.41, 2 at 2.46 and 1 at 2.54 Å), 4 Ti (2 at 2.61 and 2 at 2.64 Å) and 1 Hf at 2.71 Å", "As3": "4 Fe (1 at 2.42, 2 at 2.43 and 1 at 2.44 Å), 2 Hf at 2.69 Å and 1 Ti at 2.74 Å", "As4": "4 Fe (1 at 2.44, 2 at 2.47 and 1 at 2.58 Å), 1 Ti at 2.53 Å and 2 Hf at 2.76 Å"}, "shortest_distances_of_other_pairs_Å": {"Hf–Hf": 3.61}, "lowest_mixture_of_other_formulas": [{"formula": "Fe14As", "space_group": "P-1", "share_of_atoms": 0.39, "formation_energy_eV_per_atom": -0.029, "structure_is_from": "our own calculations"}, {"formula": "TiAs", "space_group": "P6_3/mmc", "share_of_atoms": 0.364, "formation_energy_eV_per_atom": -1.06, "structure_is_from": "the Materials Project"}, {"formula": "HfAs2", "space_group": "Pnma", "share_of_atoms": 0.195, "formation_energy_eV_per_atom": -0.842, "structure_is_from": "the Materials Project"}, {"formula": "HfAs", "space_group": "P6_3/mmc", "share_of_atoms": 0.052, "formation_energy_eV_per_atom": -1.151, "structure_is_from": "the Materials Project"}], "energy_above_that_mixture_meV_per_atom": 49}, "structure": {"cell": {"a": 6.34, "b": 3.61, "c": 7.5, "beta": 90.59}, "sites": [["Hf", "1a", 0, 0, 0], ["Ti", "1b", 0.1043, 0.5, 0.3465], ["Ti", "1b", 0.5949, 0.5, 0.4972], ["Fe", "1a", 0.4145, 0, 0.2295], ["Fe", "1a", 0.9229, 0, 0.6251], ["Fe", "1b", 0.1603, 0.5, 0.7286], ["Fe", "1b", 0.6797, 0.5, 0.1211], ["As", "1a", 0.3088, 0, 0.5493], ["As", "1a", 0.8017, 0, 0.3189], ["As", "1b", 0.3134, 0.5, 0.0284], ["As", "1b", 0.7638, 0.5, 0.8044]], "relaxed_in": "r²SCAN", "before_relaxation": {"source": "a calculated one from the Open Quantum Materials Database", "space_group": "Pm", "cell": {"a": 6.29, "b": 3.639, "c": 7.345, "beta": 90.17}, "sites": [["Hf", "1a", 0, 0, 0], ["Ti", "1b", 0.0905, 0.5, 0.3552], ["Ti", "1b", 0.5786, 0.5, 0.4992], ["Fe", "1a", 0.4022, 0, 0.2347], ["Fe", "1a", 0.9136, 0, 0.6277], ["Fe", "1b", 0.1495, 0.5, 0.7277], ["Fe", "1b", 0.6763, 0.5, 0.1283], ["As", "1a", 0.2989, 0, 0.5583], ["As", "1a", 0.789, 0, 0.3204], ["As", "1b", 0.3158, 0.5, 0.0307], ["As", "1b", 0.7563, 0.5, 0.8072]]}}, "notes_on_the_results": {"notes": ["Through its 5 As, Hf shares edges with 2 Hf, 2 Ti and 6 Fe, and corners with 4 Ti and 8 Fe. Through its 5 As, Ti1 shares edges with 2 Hf, 4 Ti and 6 Fe, and corners with 4 Ti (Ti–As–Ti 136 to 143°) and 8 Fe. Through its 5 As, Ti2 shares edges with 4 Ti and 6 Fe, and corners with 4 Hf, 4 Ti (Ti–As–Ti 136 to 143°) and 8 Fe. Through their 4 As, Fe1 and Fe2 each share edges with 1 Hf, 4 Ti and 2 Fe, and corners with 3 Hf, 2 Ti and 8 Fe (Fe–As–Fe 94 to 132°). Through its 4 As, Fe3 shares edges with 2 Hf, 2 Ti and 2 Fe, and corners with 6 Ti and 8 Fe (Fe–As–Fe 95 to 132°). Through its 4 As, Fe4 shares edges with 2 Hf, 2 Ti and 2 Fe, and corners with 2 Hf, 6 Ti and 8 Fe (Fe–As–Fe 95 to 132°).", "The formation energy is relative to hcp Hf, ω-Ti (lower in r²SCAN than its usual form), ferromagnetic bcc Fe and black As (not its usual form)."]}, "run_times": {"relaxation_and_ground_state": ["The learned potential PET-OMat, first guess at the structure, which DFT may not use (11 atoms): 12 s on 4 vCPUs (Intel Xeon).", "r²SCAN single point (11 atoms, 60 k-points, spin-polarised): 73 s on 4 vCPUs (AMD EPYC).", "r²SCAN single point (11 atoms, 252 k-points, spin-polarised, light settings): 58 s on 16 vCPUs (AMD EPYC).", "r²SCAN relaxation, 4 runs (spin-polarised): from 39 s (11 atoms, 216 k-points, 8 steps) to 1.8 min (22 atoms, 108 k-points, 7 steps) on 16 vCPUs (AMD EPYC), summing to 4.8 min.", "r²SCAN single point (11 atoms, 252 k-points, light settings): 31 s on 4 vCPUs (AMD EPYC).", "r²SCAN single point, 41 runs (spin-polarised): from 12 s (11 atoms, 252 k-points, light settings) to 94 s (22 atoms, 256 k-points) on 16 vCPUs, summing to 26 min.", "r²SCAN single point with band energies (22 atoms, 256 k-points, bands at 211 k-points, spin-polarised): 3.2 min on 16 vCPUs (AMD EPYC).", "r²SCAN single point with density of states (22 atoms, 70 k-points, 560-point k-mesh for the density of states, spin-polarised): 61 s on 16 vCPUs (AMD EPYC).", "r²SCAN+SOC single point with density of states (22 atoms, 70 k-points, 560-point k-mesh for the density of states): 4.4 min on 16 vCPUs (AMD EPYC).", "Together these used 11 vCPU-hours."]}}